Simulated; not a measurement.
{"formula": "CaV4O6", "space_group": "Cmcm", "property": "surface energy and work function", "of": {"face": "(0 1 0)", "termination": "2 O, with O at 0.59 Å beneath it as cut"}, "method": {"name": "r²SCAN on a slab", "program": "dft", "known_error": "In our r²SCAN tests on four faces of Fe and Ni, work functions were 0.25 to 1.0 eV too low, and Fe's mean surface energy matched measurement; other magnets' are untested."}, "notes": ["The slab was started in the crystal's magnetic order, and no other was tried at the face.", "The surface stress is rough: in our test on one face of a metal, it went from 0.8 to 1.9 N/m with the mesh and the thickness.", "The moments are sizes, for each element's outermost atoms, however deep those lie. Each is within a sphere whose radius is about 0.4 of its atom's shortest bond, so a change in that bond at the face changes the value by that alone.", "The cut breaks 17.3 Ca–O (2.29 to 2.79 Å) and 17.3 V–O (2.06 to 2.12 Å) bonds per nm², for the two new faces together.", "The slab's atoms weren't shaken in DFT, so any distortion that orders the orbitals at the face may have been missed. In our tests with a U on six faces whose ions have a choice of orbitals, shaking lowered two surface energies, by 12 and 23%.", "The slab is bare and stoichiometric. A learned potential (PET-OMat) chose its cut and starting positions, from which r²SCAN relaxed it. A reconstruction may have been missed, and no other thickness was tried.", "The remaining notes are on the crystal's structure and ground state.", "r²SCAN can choose the wrong magnetic order, or give one to a crystal that really has none."], "caution": "Some of these results are doubtful; see the notes after them.", "structure": {"cell": {"a": 3.03, "b": 9.818, "c": 15.266}, "sites": [["Ca", "4c", 0, 0.1572, 0.25], ["V", "8f", 0, 0.0929, 0.6338], ["V", "8f", 0, 0.358, 0.5422], ["O", "4a", 0, 0, 0], ["O", "4c", 0, 0.8333, 0.25], ["O", "8f", 0, 0.2733, 0.0834], ["O", "8f", 0, 0.4562, 0.6551]], "relaxed_in": "r²SCAN", "starting_structure": "a calculated one from the Materials Project", "slab": {"atoms": 132, "thickness_A": 14.7, "surface_cell": {"a": 6.06, "b": 15.27, "gamma": 90.0}}}, "values": {"surface_energy_J_per_m2": 1.95, "work_function_eV": 4.26, "tensile_surface_stress_averaged_over_directions_N_per_m": 1.0, "outer_atoms_move_out_from_slab_middle_A": {"O": -0.23}, "moment_within_spheres_of_topmost_atoms_μB": {"V": 1.48}, "their_moment_within_spheres_in_the_crystal_μB": {"V": 1.71}}, "ground_state": {"method": "r²SCAN", "program": "dft", "energy_above_hull_meV_per_atom": 4, "magnetic_order": "antiferromagnetic"}, "notes_on_the_results": {"notes": ["The slab has a gap of 0.17 eV, at whose middle the Fermi level is taken.", "In r²SCAN+U (U = 1 eV on V) the crystal has a gap of 0.11 eV. Here it's relaxed and cut without the U, which our slabs keep only for closed shells, or for magnets with a clear gap. The slab's d or f electrons may still have settled in other orbitals than the crystal's, which isn't checked directly.", "The remaining notes are on the crystal's structure and ground state.", "In its magnetic order, a distortion strains the crystal by up to 0.8% and shifts atoms by up to 0.05 Å, which is averaged out in the structure that is given.", "Without a U, the gap in r²SCAN of a compound with moments on an open d shell can be several times too narrow."]}, "run_times": {"this_property": ["The learned potential PET-OMat, first guess at the structure, which DFT may not use (44 atoms): 10 s on 4 vCPUs (AMD EPYC).", "The learned potential PET-OMat, screening and relaxations of candidate slabs, 5 runs: from 11 s (at most 96 atoms) to 5.6 min (at most 200 atoms, 6 faces) on 16 vCPUs, summing to 14 min.", "r²SCAN relaxation in a fixed cell, 3 runs (spin-polarised, cell with vacuum): from 3.5 min (44 atoms, 42 k-points, 6 steps) to 14 min (132 atoms, 18 k-points, 9 steps) on 16 vCPUs (AMD EPYC), summing to 22 min.", "r²SCAN single point, 6 runs (spin-polarised): from 1.7 min (44 atoms, 495 k-points) to 13 min (132 atoms, 36 k-points, cell with vacuum) on 16 vCPUs (AMD EPYC), summing to 29 min.", "r²SCAN single point with band energies (132 atoms, 36 k-points, bands at 14 k-points, spin-polarised, cell with vacuum): 9.0 min on 16 vCPUs (AMD EPYC).", "Together these used 20 vCPU-hours.", "These runs were for 3 cuts of its faces together."]}}